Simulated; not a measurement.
{"film": "amorphous InGaZnO₄ of low density (4.75 g/cm³)", "defect": "an oxygen vacancy", "series": "Oxygen vacancies in amorphous InGaZnO₄ of low density (4.75 g/cm³), from site to site", "method": "Plane-wave PAW DFT in our DFT code, at the one k-point (¼, ¼, ¼) and at the film's own fixed lattice. r²SCAN found the structures, with the middle of a smooth cutoff at 330 eV in the searches and then at 540 eV. HSE06, DD-PBE0 and HISS are single points at those structures, at 510 eV. DD-PBE0 has 1/ε∞ = 0.337 of exact exchange, by the film's calculated ε∞, and HISS is a double range-separated hybrid. An even number of electrons was relaxed without spin, and then tested for a lower magnetic state in r²SCAN, but in the hybrids only at saddles with a narrow gap. \"HSE06, relaxed\" is no single point, but has each structure converged again in HSE06. At each charge DFT relaxed starting structures about the site, and for a full shell that stayed there a learned potential proposed more. The lowest form at the site was taken, which needn't be the lowest in the cell. Where hops were searched, it then settled, step by step, into any lower minimum that it reaches with its electrons kept, either over less than 0.2 eV or, if that minimum is no hop away, by a way no higher than its lowest hop. Values are for the settled form unless they say otherwise. A vacancy lies at that O site of the perfect film which is left over when all O are matched to those by the least movement, so it can move while trapped electrons stay on some of the same metals. An ionised one often settles at another site, and its main level then includes that move. Annealing, which wasn't done, would let an ionised one find lower sites and the glass close up further about it, and so raise its levels. A formation energy has the Fermi level at the conduction edge, counts O from ½O₂ and H from ½H₂ at rest, and has Kumagai and Oba's correction for a charge's images. A level (q/q′) is the Fermi level at which those charges tie. Levels are counted from the same method's conduction edge in the perfect cell, with its atoms at rest, so a negative one is in the gap and a positive one in the band. That edge is at Γ, from a 2×2×2 mesh. Electrons that spread over more than a quarter of the atoms are the band's, and give no value. Atoms' shares and charges, lengths and harmonic wavenumbers are r²SCAN's. A free energy adds the ideal gas and three modes for each atom that comes or goes, and no other change in the film's vibrations or edges. To see whether the glass itself had relaxed, each full shell's form was undone, with any missing O put back in the best of up to 25 holes. A form one hop away wasn't, and may include such a gain. It's the end of one of the lowest few hops, and others may end lower. In, Ga and Zn count as bonded to O within 2.65, 2.35 and 2.5 Å, and to H within 2.45, 2.2 and 2.25. A bond to O is broken or made if it passes that by 0.15 Å on both sides. Coordinates are in Å from the O, the vacant site, the H or the middle of two H.", "film's_making": "The film is modelled by 8 cubic, periodic and stoichiometric cells of 168 atoms, with no surface and no hydrogen of their own. A learned potential cooled each from a melt, at 10 K/ps from 1,900 to 700 K, in a swollen box that it then released, which left it less dense, with wider voids. r²SCAN relaxed the cells to zero pressure, though a cube keeps a shear stress of about 1 GPa, and aged them: it put a vacancy (neutral, and +2) or a proton at each O, or a hydride beside each metal atom, relaxed, undid that and relaxed again, and kept any form that was over 0.04 eV lower with no O–O or metal–metal bond. A wider search can still find lower ones. A sputtered or ALD film isn't made so, and its structure may differ.", "known_errors": "At 34 sites r²SCAN's search was repeated with twice the effort and another seed. Of their 60 forms, 49 kept their energy within 0.05 eV. Seven came out lower, by up to 0.4 eV (about 30% of r²SCAN's gap), and four higher, by up to 0.75. Forms in five compositions were relaxed again in cells eight times as large, in r²SCAN at the lower cutoff and with no new search. Some bare vacancies then gave their electrons to the band, and fell by 0.4 to 1.5 eV (30% of r²SCAN's gap or more), so the small cell can hold forms that a film wouldn't. They were all three neutral ones whose filled level lay within 0.3 eV of the conduction edge, three of 13 from there to 0.7, and seven of nine at +1 within 0.6, but none of 13 deeper forms. With electrons kept at the defect, 39 levels moved by 0.05 eV (root mean square; 4% of that gap), and 81 formation energies by 0.06, but 20 others, in which more than five atoms move over 0.5 Å, by 0.18 (15%). At the same structures, 16 r²SCAN levels differed in VASP by 0.04 eV, and 40 formation energies by 0.07 (root mean squares; 3 and 5% of the gap). From each method's conduction edge, 29 levels lay on average 0.57 eV higher in r²SCAN than in the RPA with G₀W₀'s edge, and 0.40 higher in HSE06 (19 and 14% of G₀W₀'s gap). DD-PBE0's and HISS's differed from the RPA's by 2 and 5% of it (root mean squares), though their gaps are 17% wider. Where the ionised vacancy barely stays at its site, how far it settles depends on the search. ", "lab_check": "We found no measured thermodynamic level or formation energy of this defect in an amorphous film, so those and their trends with composition are unchecked. In crystalline ZnO, each method makes the vacancy deep, with no stable +1 charge, as is observed. Its filled level's depth there was 32% (1.0 eV) less than its absorption peak's energy in HSE06, which misses our bar of 0.8 eV, and 9 to 11% less in DD-PBE0 and HISS. With no bar set, 53 neutral vacancies' filled levels in amorphous InGaZnO₄ were compared with the mean optical depths of states in two sorts of transistor, which were put down to vacancies only by comparison with DFT. On average HSE06's were 17 and 31% too shallow, DD-PBE0's 36 and 13% too deep, and HISS's within 15%. HSE06's gap of amorphous InGaZnO₄ is 21% under measured ones, and DD-PBE0's and HISS's are 8 to 9% over.", "cell": {"atoms": "In24 Ga24 Zn24 O96", "side_Å": 13.77, "film's_density_g/cm³": 4.75}, "site": "cell 5, site 150 (In2Ga), an O that was chosen at random, apart from its cell's others", "that_O_in_the_perfect_film": {"its_metals_(and_how_many_O_each_has)": "Ga at 1.82 Å (4 O), In at 2.06 Å (5 O), In at 2.11 Å (5 O)", "Bader_charge_e": -1.29, "electron's_potential_energy_over_the_mean_at_O_eV": 0.25, "atoms_within_3.5_Å_xyz": "O 0.00 0.00 0.00; Ga -0.47 0.91 -1.50; In -0.46 -1.75 0.98; In 2.01 -0.41 -0.47; O 0.84 -0.01 -2.54; O 1.73 -1.84 1.10; O -1.20 -0.61 2.59; O -1.14 2.42 1.26; O 0.29 2.58 -1.44; O -2.24 0.92 -1.88; O 2.93 1.35 -0.17; Ga -1.51 1.18 2.63; O -1.59 -2.85 -0.42"}, "cell's_gap_eV": {"r²SCAN": 1.6, "HSE06": 2.72, "DD-PBE0": 4.27, "HISS": 3.61, "HSE06, relaxed": 2.77}, "calculated_static_permittivity_in_the_correction": 8.0, "charges": [{"charge": "+2", "starting_structures": "26, of which 1 went to another place or bonding", "film's_change": {"furthest_move": "Ga by 0.90 Å", "move_over_0.5_Å": "1 Ga, 4 O, 3 Zn and 1 In", "bonds_broken": "1 In–O, 1 Ga–O and 4 Zn–O", "bonds_made": "1 In–O, 1 Ga–O and 4 Zn–O"}, "atoms_within_3.5_Å_xyz": "In -0.42 -1.88 0.94; O 0.68 -0.30 -2.18; O 1.55 -1.53 0.78; In 2.19 -0.30 -0.72; Ga -0.42 1.16 -2.38; O -1.06 -0.60 2.46; O -1.02 2.38 1.34; O 0.33 2.53 -1.44; O -2.18 0.88 -1.98; Ga -1.45 1.18 2.70; O -1.63 -2.82 -0.43; O 2.98 1.43 -0.23", "formation_energy_eV": {"r²SCAN": 3.66, "HSE06": 3.87, "DD-PBE0": 5.17, "HISS": 4.7, "HSE06, relaxed": 3.93}, "of_which_the_images'_correction_in_r²SCAN_eV": 0.44, "a_lower_form_one_hop_away": {"hop": "the vacancy moves", "barrier_in_r²SCAN_eV": 0.6, "formation_energy_eV": {"r²SCAN": 3.64, "HSE06": 3.86, "DD-PBE0": 5.17, "HISS": 4.74, "HSE06, relaxed": 3.93}}}, {"charge": "+1", "starting_structures": "4, of which 2 gave electrons to the conduction band", "trapped_electrons": {"of_the_highest_filled_level": "Ga with 3 O has 20% (and gains 0.40 e), In with 4 O has 15% (and gains 0.27 e)", "closest_of_those_metals": "Ga–In at 3.39 Å, against 3.64 in the perfect film"}, "film's_change": {"furthest_move": "O by 0.26 Å"}, "trapped_electrons'_Kohn–Sham_level_eV": {"r²SCAN": -1.17, "HSE06": -1.76, "DD-PBE0": -3.08, "HISS": -2.28, "HSE06, relaxed": -1.68}, "formation_energy_eV": {"r²SCAN": 4.22, "HSE06": 4.34, "DD-PBE0": 5.18, "HISS": 5.17, "HSE06, relaxed": 4.37}, "of_which_the_images'_correction_in_r²SCAN_eV": 0.17}, {"charge": "0", "starting_structures": "28, of which 5 gave electrons to the conduction band", "trapped_electrons": {"of_the_highest_filled_level": "Ga with 3 O has 20% (and gains 0.69 e), In with 4 O has 14% (and gains 0.45 e)", "closest_of_those_metals": "Ga–In at 2.88 Å, against 3.64 in the perfect film"}, "film's_change": {"furthest_move": "Ga by 0.46 Å"}, "atoms_within_3.5_Å_xyz": "Ga -0.51 0.70 -1.10; In -0.46 -1.49 0.77; In 2.17 -0.43 -0.61; O 0.85 -0.13 -2.36; O 1.71 -1.74 0.96; O 0.26 2.41 -1.25; O -1.12 -0.52 2.53; O -1.13 2.37 1.26; O -2.22 0.89 -1.79; O 2.94 1.35 -0.16; O -1.59 -2.83 -0.48; Ga -1.54 1.23 2.70", "trapped_electrons'_Kohn–Sham_level_eV": {"r²SCAN": -1.05, "HSE06": -1.68, "DD-PBE0": -2.97, "HISS": -2.17, "HSE06, relaxed": -1.7}, "formation_energy_eV": {"r²SCAN": 3.46, "HSE06": 3.32, "DD-PBE0": 3.56, "HISS": 3.87, "HSE06, relaxed": 3.32}, "a_lower_form_one_hop_away": {"hop": "the vacancy moves", "barrier_in_r²SCAN_eV": 1.36, "formation_energy_eV": {"r²SCAN": 3.05, "HSE06": 2.86, "DD-PBE0": 2.97, "HISS": 3.16, "HSE06, relaxed": 2.86}}}], "level_(+2/0)_from_the_conduction_edge_eV": {"r²SCAN": -0.1, "HSE06": -0.27, "DD-PBE0": -0.8, "HISS": -0.42, "HSE06, relaxed": -0.3}, "that_level_with_the_lower_forms_one_hop_away_eV": {"r²SCAN": -0.3, "HSE06": -0.5, "DD-PBE0": -1.1, "HISS": -0.79, "HSE06, relaxed": -0.54}, "stable_charge_at_the_conduction_edge,_before_any_hop": {"r²SCAN": "0", "HSE06": "0", "DD-PBE0": "0", "HISS": "0", "HSE06, relaxed": "0"}, "those_methods_agree_on_it": true, "levels_with_every_charge_at_the_chosen_site_eV": {"(+2/+1)": {"r²SCAN": 0.57, "HSE06": 0.47, "DD-PBE0": 0.01, "HISS": 0.47, "HSE06, relaxed": 0.45}, "(+1/0)": {"r²SCAN": -0.77, "HSE06": -1.02, "DD-PBE0": -1.62, "HISS": -1.3, "HSE06, relaxed": -1.06}}, "correlation_energy_U_there,_the_second_electron's_level_less_the_first's_eV": {"r²SCAN": -1.33, "HSE06": -1.49, "DD-PBE0": -1.63, "HISS": -1.77, "HSE06, relaxed": -1.5}, "note_on_the_runs": "A run of rough relaxations has up to four, with the time of all and the steps of the longest.", "run_times": ["rough r²SCAN relaxations of a search, in our DFT code, 27 runs (167 to 168 atoms): 52 to 616 s each on 8 vCPUs (AMD EPYC).", "relaxations with a learned potential, and not DFT, 2 runs (167 atoms): 7 s each on one shared H100.", "r²SCAN relaxation and single point, in our DFT code, 4 runs (167 to 168 atoms): 256 to 565 s each on 8 vCPUs (AMD EPYC).", "single points in HSE06, DD-PBE0, HISS, with the search for lower states, in our DFT code, 4 runs (167 to 168 atoms): 44 to 189 s each on one H200.", "HSE06 relaxation and single point, in our DFT code, 4 runs (167 to 168 atoms): 22 to 66 s each on one H200.", "rough r²SCAN relaxations of a search, in our DFT code (167 atoms): 308 s on 4 vCPUs (Intel Xeon).", "the molecule O₂ in each method, in our DFT code (2 atoms): 75 s on one H200.", "r²SCAN force constants by finite differences, in our DFT code (168 atoms): 255 s on 8 vCPUs (AMD EPYC).", "single points in r²SCAN, HSE06, DD-PBE0, HISS, with the search for lower states, in our DFT code (168 atoms): 198 s on one H200.", "single points in HSE06, with the search for lower states, in our DFT code (168 atoms): 40 s on one H200."]}